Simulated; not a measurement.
{"material": "amorphous As₂₁Se₇₉", "family": "infrared chalcogenide glasses", "design": {"base": "Se", "second": "As", "second_percent": 21, "third": null, "third_percent": 0, "fourth": null, "fourth_percent": 0}, "nominal_atomic_percent": {"As": 21.0, "Se": 79.0}, "method": "One cell of this glass, which learned potentials quenched from the melt and DFT then relaxed. One cell's values scatter about the glass's. The melts were cooled under a load, which was chosen to bring six trial glasses near their measured densities. So fast a quench leaves more disorder than a real glass has, and the composition may really crystallise or unmix. VASP then calculated the cells in r²SCAN+rVV10 at one k-point, without spin. A cell counts as relaxed if no force is over 0.15 eV/Å. A learned potential proposes how the ions follow a strain or a field, and directions in which it slides are pinned. That can leave one cell's modulus a fifth too high. The moduli are Voigt's averages, an upper bound. Neighbours are counted within 0.4 Å of the sum of their covalent radii but not across four-membered rings, and their means are over the atoms. The mean bond length averages each kind of bond's median. The formation energy is from the elements' crystals and molecules, whose runs had their own cutoff and k-meshes, with no correction. The electrons' responses are plain r²SCAN's. The spectrum is of independent electrons on a finer mesh, with the empty bands raised by HSE06's shift. Tauc's line is fitted where α is 100,000 to 400,000 per cm. The index is at 1550 nm, from that spectrum alone. The index leaves out the defects' absorption, below the Tauc gap or under 0.25 eV in r²SCAN. A nearly gapless cell's index can be a fifth from the others'.", "check_against_measurements": {"summary": "Against measurements on chalcogenide films and glasses, this method's mean error, and its root-mean-square error in a change, were: density 3% low and 4% (32 cases, and 1 with no value); Young's modulus 14% low and 20% (32 cases); index 7% high and 11% (18 cases); dielectric constant κ 4% high and 24% (8 cases, and 2 with no value); Tauc gap 22% low and 29% (27 cases). Over amorphous materials of all sorts, they were 1% high and 2% for 50 bond lengths, and 1% high and 13% for 53 coordination numbers. Between like materials the Tauc gap did no better than predicting no change. There were too few cases to judge dielectric constant κ. No formation energy or thermal conductivity was compared.", "properties": {"density": {"bar": "met", "least_change_taken_as_resolved": "10%"}, "Young's modulus": {"bar": "missed, with an error in a change of 20%, against a bar of 13% and 44% for predicting no change", "least_change_taken_as_resolved": "22%"}, "refractive index": {"bar": "missed, with an error in a change of 11%, against a bar of 3.5% and 22% for predicting no change", "least_change_taken_as_resolved": "13%"}, "mean bond length": {"bar": "missed, with an error in a change of 2.7% among films, against a bar of 2% and 22% for predicting no change", "least_change_taken_as_resolved": "4%"}, "mean coordination number": {"bar": "missed, with an error in a change of 13% (15% among films), against a bar of 10% and 69% for predicting no change", "least_change_taken_as_resolved": "17%"}}, "failed": {"Tauc gap, between like materials": "an error in a change of 29%, against a bar of 9% and 24% for predicting no change"}}, "atoms_in_the_cell": {"As": 20, "Se": 77}, "density_g_per_cm3": 4.285, "youngs_modulus_gpa": 13.042, "mean_coordination": 2.206, "mean_bond_length_angstrom": 2.398, "formation_energy_ev_per_atom": 0.03, "static_dielectric_constant": 9.097, "refractive_index": 2.721, "tauc_gap_ev": 1.585, "bulk_modulus_gpa": 11.722, "shear_modulus_gpa": 4.961, "electronic_dielectric_constant": 7.192, "hse06_gap_between_levels_at_gamma_ev": 1.667, "failures": [], "structure_from_the_learned_potential": {"cubic_cell_side_angstrom": 14.337, "positions_angstrom": {"As": [[13.524, 8.214, 7.723], [6.166, 1.234, 8.238], [2.381, 9.989, 8.859], [7.11, 5.013, 7.828], [12.492, 12.313, 6.54], [5.739, 13.055, 5.844], [12.832, 0.811, 4.799], [3.952, 12.859, 1.233], [8.504, 5.05, 4.504], [10.71, 11.22, 5.151], [5.176, 8.299, 10.318], [11.313, 9.758, 2.281], [9.488, 12.132, 12.087], [5.413, 10.284, 3.586], [1.76, 12.18, 11.776], [6.1, 11.835, 12.854], [8.952, 3.8, 11.909], [10.471, 4.561, 1.739], [13.344, 12.44, 14.018], [11.893, 10.506, 9.671]], "Se": [[11.014, 12.097, 2.95], [12.662, 4.416, 12.21], [6.447, 8.183, 4.213], [7.369, 11.0, 0.474], [5.303, 4.382, 1.195], [11.878, 4.595, 10.051], [7.477, 11.467, 10.908], [12.306, 3.124, 1.094], [14.084, 13.467, 11.979], [11.029, 6.89, 13.549], [6.174, 5.139, 13.426], [14.2, 13.192, 5.071], [14.163, 2.531, 12.292], [3.407, 13.791, 3.412], [7.591, 14.043, 7.009], [4.118, 10.132, 5.651], [8.501, 8.184, 3.119], [10.945, 10.218, 11.891], [8.154, 2.214, 2.722], [10.069, 11.633, 8.61], [4.397, 13.975, 8.764], [11.092, 14.252, 6.24], [0.604, 6.991, 13.821], [1.462, 12.14, 9.385], [13.552, 1.103, 8.37], [6.089, 2.233, 1.521], [2.168, 4.646, 7.019], [1.815, 6.656, 1.396], [4.181, 5.728, 12.305], [1.763, 11.838, 1.686], [9.023, 5.897, 6.7], [1.253, 2.477, 2.605], [1.954, 9.873, 4.853], [3.866, 5.357, 8.459], [13.976, 4.246, 2.357], [2.984, 3.831, 3.429], [1.775, 3.304, 13.228], [11.671, 9.071, 4.552], [3.495, 9.416, 13.601], [0.557, 6.948, 9.257], [3.484, 13.952, 12.031], [7.029, 14.055, 13.379], [10.41, 13.399, 10.232], [5.188, 0.618, 4.449], [8.994, 8.162, 13.731], [13.053, 6.185, 6.58], [7.444, 0.872, 10.231], [11.157, 0.864, 12.413], [7.54, 8.343, 9.845], [7.624, 5.991, 10.003], [13.597, 2.438, 6.428], [5.614, 8.727, 12.699], [5.409, 6.544, 7.104], [4.595, 10.533, 9.67], [3.264, 3.795, 11.416], [13.74, 9.542, 1.987], [11.366, 8.329, 8.775], [7.817, 7.095, 1.065], [7.165, 11.769, 4.345], [7.828, 2.742, 4.987], [6.791, 2.824, 11.427], [11.637, 6.661, 1.443], [10.154, 2.928, 10.022], [2.062, 7.494, 5.405], [1.476, 8.611, 10.652], [3.283, 3.077, 5.644], [11.34, 13.733, 14.322], [0.144, 13.531, 1.475], [3.192, 0.364, 14.236], [2.722, 0.709, 7.556], [14.182, 9.274, 14.059], [1.304, 1.581, 9.271], [9.667, 2.22, 13.668], [10.847, 4.623, 4.104], [3.416, 8.556, 1.378], [7.364, 13.245, 1.265], [0.086, 6.63, 4.639]]}}, "structure_relaxed_by_dft": {"cubic_cell_side_angstrom": 14.321, "positions_angstrom": {"As": [[13.448, 8.223, 7.567], [6.235, 1.207, 8.206], [2.397, 10.093, 8.867], [6.925, 5.19, 7.524], [12.586, 11.94, 6.663], [5.759, 13.04, 5.797], [12.55, 0.557, 4.981], [3.976, 12.858, 1.205], [8.543, 5.187, 4.324], [10.67, 11.0, 5.289], [5.077, 8.35, 10.462], [11.313, 9.7, 2.252], [9.528, 12.0, 12.201], [5.172, 10.316, 3.631], [1.829, 12.374, 11.724], [6.07, 11.802, 12.917], [8.981, 3.827, 11.779], [10.681, 4.643, 1.724], [13.462, 12.651, 13.953], [11.887, 10.303, 9.718]], "Se": [[10.986, 11.974, 3.123], [12.828, 4.747, 11.97], [6.177, 8.147, 4.148], [7.154, 10.935, 0.649], [5.322, 4.43, 1.158], [11.882, 4.578, 9.865], [7.53, 11.255, 11.064], [12.384, 2.953, 1.335], [14.271, 13.841, 12.003], [10.65, 6.709, 13.38], [6.276, 5.126, 13.394], [14.093, 13.036, 5.106], [14.138, 2.749, 12.221], [3.476, 13.753, 3.403], [7.646, 13.986, 6.962], [3.876, 10.241, 5.739], [8.281, 8.301, 3.174], [10.971, 10.077, 11.966], [8.139, 2.314, 2.634], [10.069, 11.477, 8.722], [4.427, 13.963, 8.659], [11.076, 13.817, 6.628], [0.698, 6.995, 13.648], [1.484, 12.255, 9.333], [13.59, 0.885, 8.498], [6.059, 2.254, 1.495], [2.209, 4.604, 7.039], [1.643, 6.575, 1.324], [4.326, 5.643, 12.198], [1.753, 11.892, 1.677], [8.875, 6.147, 6.514], [1.72, 2.729, 2.482], [1.761, 9.897, 4.882], [3.84, 5.44, 8.496], [13.796, 2.855, 3.232], [3.074, 4.344, 3.518], [1.84, 3.342, 13.145], [11.483, 8.835, 4.48], [3.333, 9.398, 13.732], [0.643, 7.074, 9.061], [3.635, 14.063, 11.981], [7.123, 13.981, 13.389], [10.398, 13.253, 10.295], [5.3, 0.6, 4.36], [8.955, 8.334, 13.789], [13.25, 6.09, 6.507], [7.551, 0.805, 10.167], [11.185, 0.927, 12.352], [7.455, 8.228, 9.979], [7.483, 5.881, 9.8], [13.369, 2.239, 6.552], [5.478, 8.721, 12.868], [5.191, 6.819, 7.131], [4.575, 10.609, 9.803], [3.477, 3.603, 11.429], [13.759, 9.563, 1.904], [11.308, 8.192, 8.679], [7.66, 7.263, 1.082], [7.077, 11.643, 4.305], [7.797, 2.904, 4.881], [6.86, 2.687, 11.44], [11.806, 6.674, 1.09], [10.266, 2.827, 9.998], [2.046, 7.469, 4.94], [1.361, 8.72, 10.589], [3.442, 3.222, 5.593], [11.375, 13.809, 14.28], [0.215, 13.663, 1.522], [3.223, 0.417, 14.186], [2.778, 0.896, 7.562], [14.104, 9.283, 13.959], [1.322, 1.674, 9.278], [9.871, 2.438, 13.629], [10.925, 4.804, 4.096], [3.283, 8.463, 1.478], [7.36, 13.231, 1.34], [14.295, 6.627, 4.414]]}}, "run_times": ["melt and quench on a learned NEP in LAMMPS, and an anneal on PET-MAD-S 1.6, 6 runs (97 to 104 atoms): 1,026 to 1,146 s each on 4 vCPUs (AMD EPYC).", "r²SCAN+rVV10 relaxation in VASP, 6 runs (97 to 104 atoms): 433 to 1,621 s each on 16 vCPUs (AMD EPYC, Intel Xeon).", "r²SCAN response to a field in VASP, 3 runs (97 to 104 atoms): 1,395 to 2,307 s each on 16 vCPUs (AMD EPYC, Intel Xeon).", "r²SCAN+rVV10 force constants in VASP, 3 runs (97 to 104 atoms): 516 to 942 s each on 16 vCPUs (AMD EPYC, Intel Xeon).", "r²SCAN+rVV10 elastic constants in VASP, 6 runs (97 to 104 atoms): 939 to 1,860 s each on 16 vCPUs (AMD EPYC, Intel Xeon).", "HSE06 levels in VASP, 4 runs (97 to 104 atoms): 166 to 419 s each on 16 vCPUs (AMD EPYC, Intel Xeon).", "r²SCAN optical spectrum in VASP, 4 runs (97 to 104 atoms): 440 to 786 s each on 16 vCPUs (AMD EPYC, Intel Xeon).", "r²SCAN response to a field in VASP, with no result: 66 s on 16 vCPUs (Intel Xeon)."]}